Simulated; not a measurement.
{"formula": "K3Li2ScF9", "space_group": "P-3m1", "property": "relaxed structure and formation energy", "method": {"name": "r²SCAN", "program": "dft", "known_error": "On oxides and halides in our tests, it missed measured formation enthalpies by 0.07 eV per atom and volumes by 1% on average. Its competing phases and elements may have used any of our builds. Put on one zero, their energies agreed within 0.13 meV per atom in nine of ten, but about one magnetic run in fifty ended in another state."}, "notes": ["A learned potential took the relaxation's first steps, and DFT finished it. No distortion of lower symmetry was looked for, except any that an order of spins or orbitals brings, so the crystal may be unstable against one.", "The hull is built from a list of measured and predicted phases of these elements, in the same method. Most of those were relaxed by a learned potential and then loosely by DFT, which in a few left the potential's cell as it was.", "In our tests the cohesive energies of 22 transition metals missed by 0.4 eV per atom on average, and a compound carries its elements' errors in proportion.", "The states at the Fermi level are averaged over about 0.1 eV.", "A label such as K1 counts that element's sites, in the structure's order.", "The formation energy is relative to bcc K, bcc Li, hcp Sc (ferromagnetic in r²SCAN, unlike the real metal; the moments lower that metal by about 40 meV per Sc atom) and F₂ molecules.", "Our list of phases has no other structure of this formula, so none was compared.", "r²SCAN can give a metal moments that are too large, or that the real one lacks, and can choose the wrong order."], "caution": "Some of these results are doubtful; see the notes after them.", "structure": {"cell": {"a": 5.626, "c": 7.172}, "sites": [["K", "1a", 0, 0, 0], ["K", "2d", "1/3", "2/3", 0.3161], ["Li", "2d", "1/3", "2/3", 0.8149], ["Sc", "1b", 0, 0, 0.5], ["F", "3e", 0.5, 0, 0], ["F", "6i", 0.1666, 0.8334, 0.6637]], "relaxed_in": "r²SCAN", "before_relaxation": {"source": "a calculated one from the Alexandria database", "space_group": "P-3m1", "cell": {"a": 5.756, "c": 7.271}, "sites": [["K", "1a", 0, 0, 0], ["K", "2d", "1/3", "2/3", 0.3152], ["Li", "2d", "1/3", "2/3", 0.8189], ["Sc", "1b", 0, 0, 0.5], ["F", "3e", 0.5, 0, 0], ["F", "6i", 0.165, 0.835, 0.663]]}}, "values": {"formation_energy_eV_per_atom": -3.207, "energy_above_hull_meV_per_atom": 34, "cohesive_energy_eV_per_atom": 4.38, "band_gap_eV": 0.0, "states_at_fermi_level_per_eV_per_atom": 0.21, "unenhanced_sommerfeld_coefficient_mJ_per_K2_per_mol_of_atoms": 0.5, "density_g_per_cm3": 2.93, "volume_Å3_per_atom": 13.11, "magnetic_order": "ferromagnetic", "kind_of_order_is_decided_in_this_method": false, "net_moment_μB_per_formula_unit": 1.0, "dimensions_of_bonding": 3, "is_polar": false, "nearest_neighbours_Å": {"Li–F": 1.95, "Sc–F": 2.0, "K–F": 2.79}, "neighbours": {"K1": "12 F (6 at 2.81 and 6 at 2.91 Å) [KF₁₂ cuboctahedron]", "K2": "12 F (3 at 2.79, 6 at 2.82 and 3 at 2.98 Å) [KF₁₂ cuboctahedron]", "Li": "6 F (3 at 1.95 and 3 at 2.10 Å) [LiF₆ octahedron, angles 84 to 92°]", "Sc": "6 F at 2.00 Å [ScF₆ octahedron]", "F1": "2 Li at 2.10 Å (180° apart) and 4 K (2 at 2.79 and 2 at 2.81 Å)", "F2": "1 Li at 1.95 Å, 1 Sc at 2.00 Å and 4 K (2 at 2.82, 1 at 2.91 and 1 at 2.98 Å)"}, "shortest_distances_of_other_pairs_Å": {"K–Li": 3.38, "K–Sc": 3.51, "Li–Sc": 3.96, "K–K": 3.96}, "lowest_mixture_of_other_formulas": [{"formula": "K2LiScF6", "space_group": "Fm-3m", "share_of_atoms": 0.667, "formation_energy_eV_per_atom": -3.613, "structure_is_from": "the Materials Project"}, {"formula": "KF2", "space_group": "I4/mmm", "share_of_atoms": 0.2, "formation_energy_eV_per_atom": -2.048, "structure_is_from": "our own calculations"}, {"formula": "LiF", "space_group": "Fm-3m", "share_of_atoms": 0.133, "formation_energy_eV_per_atom": -3.171, "structure_is_from": "the Materials Project"}], "energy_above_that_mixture_meV_per_atom": 34}, "notes_on_the_results": {"notes": ["Through its 6 F, Li shares corners with 3 Li (Li–F–Li 180°) and 3 Sc. Through its 6 F, Sc shares corners with 6 Li. That count leaves out K.", "The magnetic order is undecided, since the lowest states are too close to rank with confidence.", "Its Fermi level lies about 0.2 eV below a gap of about 7.2 eV, with 1 hole between them for every 15 atoms. The crystal's carriers and moments are those of holes in its anions' p bands. A functional without exact exchange spreads such holes too far, and so can a hybrid on the same symmetric structure. A real crystal would probably trap them, on single anions or in bonds between two, and not be a magnetic metal."]}, "run_times": {"relaxation_and_ground_state": ["The learned potential PET-MAD, first guess at the structure, which DFT may not use (15 atoms): 12 s on 4 vCPUs (Intel Xeon).", "r²SCAN single point, 3 runs (15 atoms): from 11 s (4×4×4 k-mesh, spin-polarised) to 22 s (144 k-points, spin-polarised, light settings) on 4 vCPUs, summing to 47 s.", "r²SCAN single point, 7 runs (spin-polarised): from 7 s (15 atoms, 144 k-points, light settings) to 19 s (30 atoms, 72 k-points, light settings) on 16 vCPUs (Intel Xeon), summing to 93 s.", "r²SCAN relaxation (15 atoms, 243 k-points, spin-polarised, 7 steps): 18 s on 16 vCPUs (Intel Xeon).", "r²SCAN single point (30 atoms, 72 k-points, spin-polarised, light settings): 35 s on 16 vCPUs (Intel Xeon).", "r²SCAN single point with band energies, 2 runs (15 atoms, 486 k-points, spin-polarised): 15 s (bands at 131 k-points) and 17 s (bands at 6 k-points) on 16 vCPUs (Intel Xeon).", "Together these used 51 vCPU-minutes."]}}